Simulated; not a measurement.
{"formula": "Cs2NaAsCl6", "space_group": "Fm-3m", "property": "spin–orbit splittings at the band edges", "method": {"name": "r²SCAN with spin–orbit coupling", "program": "dft", "known_error": "In our tests on 11 semiconductors with no atom heavier than tellurium, r²SCAN's split-off energies were typically 5% under the measured ones (in Carrier and Wei, arXiv:cond-mat/0403409), while its gaps are usually too narrow, and its spin splittings have had only one test against measurement (Sakano et al., arXiv:1205.3005)."}, "notes": ["The bands, and so the gap, were made self-consistent with spin–orbit coupling, with no atom moved.", "The crystal has an inversion, which with time reversal keeps every level twofold, so no band's spins are split.", "The remaining notes are on the crystal's structure and ground state.", "The gap of a halide in r²SCAN+rVV10 is typically 25 to 35% too narrow, by our tests."], "structure": {"cell": {"a": 10.423}, "sites": [["Cs", "8c", 0.25, 0.25, 0.25], ["Na", "4a", 0, 0, 0], ["As", "4b", 0.5, 0.5, 0.5], ["Cl", "24e", 0.2608, 0, 0]], "relaxed_in": "r²SCAN+rVV10", "starting_structure": "a calculated one from the Open Quantum Materials Database"}, "values": {"r²SCAN_gap_without_the_coupling_eV": 3.35, "r²SCAN_gap_with_the_coupling_eV": 3.34, "valence_top_at": "W", "conduction_bottom_at": "L", "valence_spin_splitting_meV": 0, "valence_spin_splitting_coefficient_α_eV_Å": 0, "conduction_spin_splitting_meV": 0, "conduction_spin_splitting_coefficient_α_eV_Å": 0}, "ground_state": {"method": "r²SCAN+rVV10", "program": "dft", "energy_above_hull_meV_per_atom": 11, "magnetic_order": "none"}, "notes_on_the_results": {"notes": ["Without the coupling, neither edge is a threefold level that lies clear of the other bands, so no split-off energy is given."]}, "run_times": {"this_property": ["r²SCAN single point, 2 runs (10 atoms): 5 s (3×3×3 k-mesh) and 13 s (5×5×5 k-mesh) on 4 vCPUs (Intel Xeon).", "r²SCAN single point with band energies, 2 runs (10 atoms, 3×3×3 k-mesh): 15 s (bands at 13 k-points) and 18 s (bands at 22 k-points) on 4 vCPUs (Intel Xeon).", "r²SCAN+SOC single point with band energies (10 atoms, 3×3×3 k-mesh, with a search for the band edges over many further k-points): 9 s on 16 vCPUs (Intel Xeon).", "Together these used 5.8 vCPU-minutes."]}}